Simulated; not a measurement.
{"material": "amorphous Al₀.₇P₀.₃O₁.₃₁N₀.₃₃ on GaN", "family": "amorphous insulators on GaN and silicon carbide", "design": {"channel": "GaN", "host": "Al", "guest": "P", "share": 0.3, "nitrogen": 0.2}, "what": "one periodic stack of amorphous Al₀.₇P₀.₃O₁.₃₁N₀.₃₃ and GaN(0001), with two interfaces", "formula": "Al35Ga120H18N138O72P15", "method": "Quenched from the melt with the learned potential PET-MAD, and partly relaxed in r²SCAN with the channel's inner planes held. The barriers use this stack's line-up, HSE06 edges for the channel, and dielectric-dependent PBE0 edges for the vibrating glass. The channel is two mirrored halves, whose backs are capped with hydrogen and face each other across a gap.", "check_against_measurements": {"summary": "Barriers for holes were compared with 18 photoemission values from three groups, mostly of simple oxides on GaN. A change of insulator within one group's values was 0.63 eV off, against 1.03 eV for predicting no change, but among the metal oxides alone it was hardly better than predicting no change. Barriers for electrons failed the same check (1.6 eV off, no better than no change), and oxynitrides, the interface's own dipole and the other properties are unchecked.", "properties": {"barrier for holes": {"bar": "missed, with an error in a change of 0.63 eV, where 0.5 was allowed and predicting no change gives 1.03", "least_change_taken_as_resolved": "0.65 eV"}}, "failed": {"barrier for electrons": "an error in a change of 1.63 eV, against a bar of 0.50 and 1.60 for predicting no change"}}, "known_limit": "Against 12 measured cases on GaN and SiC, ten of this method's conduction edges were within about 0.8 eV, as often high as low. MgO's was about 3 eV too low, and that of an oxide of Al and Ti 1.5 eV too high. So a change in the barrier for electrons between insulators was no better than predicting none.", "caveats": ["By our own rule, a cell is partly crystallised if its cations' strongest Bragg peak is over half a perfect crystal's. Glassy ones have 0.15 to 0.4 of it, and some lie between.", "The hybrid's gaps of these glasses can miss those of real films by about 2 eV either way. Silica's is 9.9 eV against a measured 8.9 (Afanas'ev and Stesmans, 2000), and MgO's barriers on GaN are 2.3 eV for holes and 0.1 for electrons, against a measured 1.2 and 2.8 (Supardan and colleagues, 2019)."], "against_photoemission": "This very pair wasn't compared. In the check's Al₂O₃ on GaN, the insulator's conduction edge over the channel's valence edge is 0.13 eV above the median of 3 series of measurements (whose values span 0.8 eV), and the barrier for holes is within 0.1 eV of the median of 2 series of measurements (whose values span 0.8 eV). Nitrogen moves the valence edge, and this design may miss by another amount.", "quench_ps": 13.8, "partly_crystallised": false, "strongest_bragg_peak_of_the_cations": 0.248, "barriers_ev": {"electrons": 3.664, "holes": 0.022}, "r2scan_gap_at_one_k_point_ev": 0.484, "largest_force_left_ev_angstrom": 0.133, "structure_from_learned_potential": {"lattice_angstrom": [[9.567, 5.524, 0.0], [-9.567, 5.524, 0.0], [0.0, 0.0, 47.892]], "sites_fractional": [["Ga", 0.003, 0.5061, 0.5821], ["Ga", 0.1649, 0.8331, 0.5858], ["Ga", 0.0086, 0.0078, 0.5858], ["Ga", 0.1695, 0.3348, 0.5844], ["Ga", 0.3376, 0.6776, 0.5872], ["Ga", 0.3356, 0.1688, 0.5841], ["Ga", 0.5045, 0.5004, 0.5854], ["Ga", 0.6627, 0.8347, 0.5862], ["Ga", 0.5093, 0.0056, 0.5853], ["Ga", 0.665, 0.3359, 0.5855], ["Ga", 0.8344, 0.6755, 0.5862], ["Ga", 0.842, 0.1772, 0.5855], ["N", 0.1721, 0.673, 0.5713], ["N", 0.3365, 0.9998, 0.5739], ["N", 0.1703, 0.1708, 0.5709], ["N", 0.3377, 0.5071, 0.5749], ["N", 0.5014, 0.8376, 0.5716], ["N", 0.5016, 0.3354, 0.5711], ["N", 0.6678, 0.6707, 0.5723], ["N", 0.8356, 0.0038, 0.575], ["N", 0.6734, 0.1737, 0.572], ["N", 0.8321, 0.5059, 0.5736], ["N", 0.0011, 0.8375, 0.5721], ["N", 0.0053, 0.3383, 0.5709], ["Ga", 0.1686, 0.6683, 0.5311], ["Ga", 0.3337, 0.9995, 0.532], ["Ga", 0.1669, 0.1669, 0.5308], ["Ga", 0.3342, 0.5016, 0.5323], ["Ga", 0.4999, 0.8335, 0.5313], ["Ga", 0.5003, 0.3337, 0.5309], ["Ga", 0.667, 0.6673, 0.5316], ["Ga", 0.8335, 0.0002, 0.5324], ["Ga", 0.6676, 0.1676, 0.5314], ["Ga", 0.8323, 0.5008, 0.5317], ["Ga", 0.0, 0.8336, 0.5315], ["Ga", 0.0005, 0.3332, 0.5307], ["N", 0.0, 0.5, 0.5183], ["N", 0.1667, 0.8333, 0.5183], ["N", 0.0, 0.0, 0.5183], ["N", 0.1667, 0.3333, 0.5183], ["N", 0.3333, 0.6667, 0.5183], ["N", 0.3333, 0.1667, 0.5183], ["N", 0.5, 0.5, 0.5183], ["N", 0.6667, 0.8333, 0.5183], ["N", 0.5, 0.0, 0.5183], ["N", 0.6667, 0.3333, 0.5183], ["N", 0.8333, 0.6667, 0.5183], ["N", 0.8333, 0.1667, 0.5183], ["Ga", 0.0, 0.5, 0.4774], ["Ga", 0.1667, 0.8333, 0.4774], ["Ga", 0.0, 0.0, 0.4774], ["Ga", 0.1667, 0.3333, 0.4774], ["Ga", 0.3333, 0.6667, 0.4774], ["Ga", 0.3333, 0.1667, 0.4774], ["Ga", 0.5, 0.5, 0.4774], ["Ga", 0.6667, 0.8333, 0.4774], ["Ga", 0.5, 0.0, 0.4774], ["Ga", 0.6667, 0.3333, 0.4774], ["Ga", 0.8333, 0.6667, 0.4774], ["Ga", 0.8333, 0.1667, 0.4774], ["N", 0.1667, 0.6667, 0.464], ["N", 0.3333, 1.0, 0.464], ["N", 0.1667, 0.1667, 0.464], ["N", 0.3333, 0.5, 0.464], ["N", 0.5, 0.8333, 0.464], ["N", 0.5, 0.3333, 0.464], ["N", 0.6667, 0.6667, 0.464], ["N", 0.8333, 1.0, 0.464], ["N", 0.6667, 0.1667, 0.464], ["N", 0.8333, 0.5, 0.464], ["N", 0.0, 0.8333, 0.464], ["N", 1.0, 0.3333, 0.464], ["Ga", 0.1667, 0.6667, 0.4232], ["Ga", 0.3333, 1.0, 0.4232], ["Ga", 0.1667, 0.1667, 0.4232], ["Ga", 0.3333, 0.5, 0.4232], ["Ga", 0.5, 0.8333, 0.4232], ["Ga", 0.5, 0.3333, 0.4232], ["Ga", 0.6667, 0.6667, 0.4232], ["Ga", 0.8333, 1.0, 0.4232], ["Ga", 0.6667, 0.1667, 0.4232], ["Ga", 0.8333, 0.5, 0.4232], ["Ga", 0.0, 0.8333, 0.4232], ["Ga", 1.0, 0.3333, 0.4232], ["N", 0.0, 0.5, 0.4098], ["N", 0.1667, 0.8333, 0.4098], ["N", 0.0, 0.0, 0.4098], ["N", 0.1667, 0.3333, 0.4098], ["N", 0.3333, 0.6667, 0.4098], ["N", 0.3333, 0.1667, 0.4098], ["N", 0.5, 0.5, 0.4098], ["N", 0.6667, 0.8333, 0.4098], ["N", 0.5, 0.0, 0.4098], ["N", 0.6667, 0.3333, 0.4098], ["N", 0.8333, 0.6667, 0.4098], ["N", 0.8333, 0.1667, 0.4098], ["Ga", 0.0, 0.5, 0.3689], ["Ga", 0.1667, 0.8333, 0.3689], ["Ga", 0.0, 0.0, 0.3689], ["Ga", 0.1667, 0.3333, 0.3689], ["Ga", 0.3333, 0.6667, 0.3689], ["Ga", 0.3333, 0.1667, 0.3689], ["Ga", 0.5, 0.5, 0.3689], ["Ga", 0.6667, 0.8333, 0.3689], ["Ga", 0.5, 0.0, 0.3689], ["Ga", 0.6667, 0.3333, 0.3689], ["Ga", 0.8333, 0.6667, 0.3689], ["Ga", 0.8333, 0.1667, 0.3689], ["N", 0.1667, 0.6667, 0.3556], ["N", 0.3333, 1.0, 0.3556], ["N", 0.1667, 0.1667, 0.3556], ["N", 0.3333, 0.5, 0.3556], ["N", 0.5, 0.8333, 0.3556], ["N", 0.5, 0.3333, 0.3556], ["N", 0.6667, 0.6667, 0.3556], ["N", 0.8333, 1.0, 0.3556], ["N", 0.6667, 0.1667, 0.3556], ["N", 0.8333, 0.5, 0.3556], ["N", 0.0, 0.8333, 0.3556], ["N", 1.0, 0.3333, 0.3556], ["H", 0.3333, 1.0, 0.3343], ["H", 0.1667, 0.1667, 0.3343], ["H", 0.3333, 0.5, 0.3343], ["H", 0.5, 0.8333, 0.3343], ["H", 0.6667, 0.6667, 0.3343], ["H", 0.6667, 0.1667, 0.3343], ["H", 0.8333, 0.5, 0.3343], ["H", 0.0, 0.8333, 0.3343], ["H", 1.0, 0.3333, 0.3343], ["Ga", 0.0053, 0.5043, 0.0044], ["Ga", 0.1665, 0.8299, 0.0019], ["Ga", 0.9968, 0.9969, 0.0003], ["Ga", 0.1613, 0.3342, 0.9966], ["Ga", 0.34, 0.6721, 0.999], ["Ga", 0.3206, 0.1583, 0.9983], ["Ga", 0.4998, 0.5029, 0.0055], ["Ga", 0.6646, 0.8344, 0.9996], ["Ga", 0.5027, 0.9977, 0.9994], ["Ga", 0.6676, 0.3345, 0.0043], ["Ga", 0.8322, 0.6663, 0.0011], ["Ga", 0.8384, 0.1734, 0.9991], ["N", 0.1733, 0.6705, 0.0155], ["N", 0.3365, 0.0017, 0.012], ["N", 0.1624, 0.1672, 0.013], ["N", 0.3309, 0.4987, 0.0126], ["N", 0.5046, 0.8369, 0.0145], ["N", 0.4954, 0.3298, 0.0103], ["N", 0.6641, 0.6691, 0.0148], ["N", 0.8318, 0.0024, 0.0121], ["N", 0.6674, 0.1683, 0.0128], ["N", 0.8323, 0.4995, 0.0141], ["N", 0.0002, 0.8319, 0.0145], ["N", 0.0005, 0.3337, 0.0145], ["Ga", 0.1687, 0.6681, 0.0553], ["Ga", 0.3341, 0.0002, 0.0538], ["Ga", 0.1655, 0.1672, 0.0537], ["Ga", 0.3305, 0.4997, 0.0542], ["Ga", 0.5005, 0.8333, 0.0545], ["Ga", 0.4982, 0.3316, 0.0549], ["Ga", 0.6674, 0.6688, 0.0553], ["Ga", 0.8332, 0.0003, 0.0537], ["Ga", 0.6671, 0.1653, 0.0544], ["Ga", 0.8342, 0.5011, 0.0553], ["Ga", 0.0006, 0.8338, 0.0547], ["Ga", 0.0005, 0.3323, 0.0546], ["N", 0.0, 0.5, 0.0676], ["N", 0.1667, 0.8333, 0.0676], ["N", 0.0, 0.0, 0.0676], ["N", 0.1667, 0.3333, 0.0676], ["N", 0.3333, 0.6667, 0.0676], ["N", 0.3333, 0.1667, 0.0676], ["N", 0.5, 0.5, 0.0676], ["N", 0.6667, 0.8333, 0.0676], ["N", 0.5, 0.0, 0.0676], ["N", 0.6667, 0.3333, 0.0676], ["N", 0.8333, 0.6667, 0.0676], ["N", 0.8333, 0.1667, 0.0676], ["Ga", 0.0, 0.5, 0.1085], ["Ga", 0.1667, 0.8333, 0.1085], ["Ga", 0.0, 0.0, 0.1085], ["Ga", 0.1667, 0.3333, 0.1085], ["Ga", 0.3333, 0.6667, 0.1085], ["Ga", 0.3333, 0.1667, 0.1085], ["Ga", 0.5, 0.5, 0.1085], ["Ga", 0.6667, 0.8333, 0.1085], ["Ga", 0.5, 0.0, 0.1085], ["Ga", 0.6667, 0.3333, 0.1085], ["Ga", 0.8333, 0.6667, 0.1085], ["Ga", 0.8333, 0.1667, 0.1085], ["N", 0.1667, 0.6667, 0.1218], ["N", 0.3333, 1.0, 0.1218], ["N", 0.1667, 0.1667, 0.1218], ["N", 0.3333, 0.5, 0.1218], ["N", 0.5, 0.8333, 0.1218], ["N", 0.5, 0.3333, 0.1218], ["N", 0.6667, 0.6667, 0.1218], ["N", 0.8333, 1.0, 0.1218], ["N", 0.6667, 0.1667, 0.1218], ["N", 0.8333, 0.5, 0.1218], ["N", 0.0, 0.8333, 0.1218], ["N", 1.0, 0.3333, 0.1218], ["Ga", 0.1667, 0.6667, 0.1627], ["Ga", 0.3333, 1.0, 0.1627], ["Ga", 0.1667, 0.1667, 0.1627], ["Ga", 0.3333, 0.5, 0.1627], ["Ga", 0.5, 0.8333, 0.1627], ["Ga", 0.5, 0.3333, 0.1627], ["Ga", 0.6667, 0.6667, 0.1627], ["Ga", 0.8333, 1.0, 0.1627], ["Ga", 0.6667, 0.1667, 0.1627], ["Ga", 0.8333, 0.5, 0.1627], ["Ga", 0.0, 0.8333, 0.1627], ["Ga", 1.0, 0.3333, 0.1627], ["N", 0.0, 0.5, 0.1761], ["N", 0.1667, 0.8333, 0.1761], ["N", 0.0, 0.0, 0.1761], ["N", 0.1667, 0.3333, 0.1761], ["N", 0.3333, 0.6667, 0.1761], ["N", 0.3333, 0.1667, 0.1761], ["N", 0.5, 0.5, 0.1761], ["N", 0.6667, 0.8333, 0.1761], ["N", 0.5, 0.0, 0.1761], ["N", 0.6667, 0.3333, 0.1761], ["N", 0.8333, 0.6667, 0.1761], ["N", 0.8333, 0.1667, 0.1761], ["Ga", 0.0, 0.5, 0.2169], ["Ga", 0.1667, 0.8333, 0.2169], ["Ga", 0.0, 0.0, 0.2169], ["Ga", 0.1667, 0.3333, 0.2169], ["Ga", 0.3333, 0.6667, 0.2169], ["Ga", 0.3333, 0.1667, 0.2169], ["Ga", 0.5, 0.5, 0.2169], ["Ga", 0.6667, 0.8333, 0.2169], ["Ga", 0.5, 0.0, 0.2169], ["Ga", 0.6667, 0.3333, 0.2169], ["Ga", 0.8333, 0.6667, 0.2169], ["Ga", 0.8333, 0.1667, 0.2169], ["N", 0.1667, 0.6667, 0.2303], ["N", 0.3333, 1.0, 0.2303], ["N", 0.1667, 0.1667, 0.2303], ["N", 0.3333, 0.5, 0.2303], ["N", 0.5, 0.8333, 0.2303], ["N", 0.5, 0.3333, 0.2303], ["N", 0.6667, 0.6667, 0.2303], ["N", 0.8333, 1.0, 0.2303], ["N", 0.6667, 0.1667, 0.2303], ["N", 0.8333, 0.5, 0.2303], ["N", 0.0, 0.8333, 0.2303], ["N", 1.0, 0.3333, 0.2303], ["H", 0.3333, 1.0, 0.2516], ["H", 0.1667, 0.1667, 0.2516], ["H", 0.3333, 0.5, 0.2516], ["H", 0.5, 0.8333, 0.2516], ["H", 0.6667, 0.6667, 0.2516], ["H", 0.6667, 0.1667, 0.2516], ["H", 0.8333, 0.5, 0.2516], ["H", 0.0, 0.8333, 0.2516], ["H", 1.0, 0.3333, 0.2516], ["N", 0.6098, 0.7213, 0.7223], ["Al", 0.5334, 0.5358, 0.7335], ["P", 0.0173, 0.5547, 0.9013], ["Al", 0.4962, 0.2221, 0.8758], ["O", 0.7888, 0.5866, 0.7814], ["O", 0.3633, 0.1158, 0.901], ["O", 0.4284, 0.3708, 0.9381], ["O", 0.0146, 0.5962, 0.7826], ["Al", 0.568, 0.9452, 0.8816], ["Al", 0.493, 0.329, 0.6416], ["O", 0.631, 0.2968, 0.6239], ["O", 0.6693, 0.4918, 0.9185], ["N", 0.8819, 0.2315, 0.7897], ["O", 0.065, 0.5162, 0.7143], ["O", 0.4806, 0.0302, 0.8627], ["Al", 0.1957, 0.1953, 0.6415], ["N", 0.3326, 0.0115, 0.8151], ["O", 0.1795, 0.7314, 0.6735], ["N", 0.1414, 0.3282, 0.9577], ["O", 0.8023, 0.382, 0.7254], ["O", 0.5397, 0.5475, 0.7695], ["O", 0.5544, 0.0043, 0.9619], ["O", 0.3896, 0.0556, 0.753], ["O", 0.434, 0.9529, 0.6695], ["P", 0.5557, 0.7272, 0.6913], ["O", 0.1604, 0.6226, 0.8305], ["Al", 0.6872, 0.137, 0.9409], ["O", 0.7136, 0.1838, 0.6726], ["O", 0.6657, 0.8291, 0.9594], ["Al", 0.006, 0.3747, 0.9469], ["O", 0.7622, 0.3491, 0.811], ["O", 0.2513, 0.1194, 0.9609], ["Al", 0.6439, 0.855, 0.7514], ["O", 0.1058, 0.8863, 0.7646], ["P", 0.8819, 0.0932, 0.7811], ["O", 0.016, 0.8735, 0.6742], ["Al", 0.4266, 0.6135, 0.7794], ["N", 0.9832, 0.6729, 0.9001], ["O", 0.285, 0.5755, 0.8688], ["O", 0.1568, 0.8185, 0.9621], ["O", 0.9707, 0.9395, 0.9626], ["O", 0.9136, 0.6357, 0.8343], ["O", 0.9423, 0.6468, 0.7267], ["O", 0.2129, 0.2081, 0.8147], ["O", 0.7925, 0.0215, 0.7546], ["O", 0.137, 0.3009, 0.6229], ["Al", 0.5024, 0.8566, 0.6436], ["P", 0.15, 0.517, 0.8517], ["N", 0.1063, 0.9355, 0.9098], ["O", 0.1135, 0.7885, 0.6237], ["O", 0.7863, 0.65, 0.9654], ["Al", 0.1849, 0.6748, 0.9509], ["O", 0.5761, 0.0156, 0.6224], ["N", 0.6162, 0.0781, 0.8157], ["N", 0.2557, 0.5032, 0.7933], ["O", 0.3703, 0.6547, 0.7454], ["Al", 0.7049, 0.3182, 0.693], ["P", 0.9126, 0.7759, 0.8355], ["Al", 0.8647, 0.5257, 0.8048], ["O", 0.828, 0.9978, 0.8069], ["O", 0.3412, 0.197, 0.6216], ["O", 0.6552, 0.2823, 0.9426], ["N", 0.5896, 0.7806, 0.7883], ["Al", 0.3904, 0.2567, 0.6932], ["P", 0.7297, 0.2149, 0.795], ["O", 0.8616, 0.2344, 0.6242], ["P", 0.9595, 0.8018, 0.8954], ["Al", 0.8051, 0.7971, 0.9491], ["Al", 0.0032, 0.8483, 0.638], ["Al", 0.3417, 0.6258, 0.903], ["Al", 0.1244, 0.9482, 0.9478], ["O", 0.0887, 0.1287, 0.6729], ["O", 0.8302, 0.7248, 0.6255], ["O", 0.0246, 0.0019, 0.7182], ["Al", 0.2806, 0.8982, 0.689], ["O", 0.1871, 0.1938, 0.908], ["N", 0.3565, 0.712, 0.9615], ["N", 0.1581, 0.5793, 0.9175], ["O", 0.0348, 0.5133, 0.6194], ["O", 0.5741, 0.1371, 0.7154], ["Al", 0.2424, 0.2604, 0.9416], ["O", 0.6677, 0.0473, 0.9108], ["O", 0.5108, 0.2309, 0.8394], ["O", 0.059, 0.0154, 0.6232], ["N", 0.5218, 0.9256, 0.7428], ["N", 0.9263, 0.832, 0.866], ["N", 0.294, 0.7863, 0.7755], ["Al", 0.1586, 0.6608, 0.6397], ["Al", 0.2103, 0.6024, 0.6912], ["Al", 0.6913, 0.185, 0.6364], ["O", 0.039, 0.8923, 0.8191], ["O", 0.4727, 0.3729, 0.8846], ["O", 0.6047, 0.7832, 0.6233], ["Al", 0.589, 0.0232, 0.6896], ["O", 0.0409, 0.5245, 0.9673], ["O", 0.5568, 0.3074, 0.6761], ["P", 0.3606, 0.7887, 0.7461], ["O", 0.2823, 0.7944, 0.7195], ["O", 0.5529, 0.4964, 0.6232], ["N", 0.6476, 0.1954, 0.7668], ["O", 0.0226, 0.4895, 0.8718], ["Al", 0.5164, 0.8417, 0.944], ["O", 0.4423, 0.3729, 0.7205], ["O", 0.3895, 0.6439, 0.6892], ["O", 0.1952, 0.078, 0.8633], ["O", 0.0262, 0.113, 0.7728], ["O", 0.6051, 0.643, 0.6725], ["O", 0.6121, 0.8786, 0.8538], ["N", 0.2589, 0.0543, 0.6939], ["P", 0.5391, 0.0851, 0.747], ["P", 0.0974, 0.0163, 0.6903], ["Al", 0.1771, 0.6156, 0.7929], ["N", 0.8893, 0.4248, 0.9194], ["Al", 0.1805, 0.3397, 0.8105], ["O", 0.6665, 0.2992, 0.8902], ["Al", 0.0346, 0.3706, 0.6368], ["O", 0.4786, 0.5746, 0.9098], ["O", 0.3449, 0.3153, 0.6627], ["O", 0.4587, 0.8062, 0.9078], ["Al", 0.6504, 0.9106, 0.8187], ["P", 0.7245, 0.38, 0.9171], ["O", 0.1393, 0.4938, 0.6615], ["N", 0.6112, 0.8781, 0.6777], ["P", 0.9252, 0.515, 0.7122], ["O", 0.3361, 0.7308, 0.6254], ["Al", 0.7115, 0.6953, 0.7864], ["Al", 0.654, 0.6664, 0.6378], ["P", 0.2127, 0.0812, 0.8943], ["Al", 0.1938, 0.055, 0.8269], ["P", 0.4827, 0.0825, 0.8305], ["Al", 0.2745, 0.9393, 0.7793], ["O", 0.7737, 0.7454, 0.8219], ["O", 0.8473, 0.2174, 0.9607], ["O", 0.8416, 0.7921, 0.9147], ["O", 0.1083, 0.3723, 0.8411], ["Al", 0.9489, 0.7008, 0.762], ["O", 0.8638, 0.4906, 0.6819], ["Al", 0.0047, 0.9645, 0.7538], ["P", 0.5063, 0.4522, 0.9117], ["O", 0.8495, 0.8083, 0.7612]]}, "structure_after_r2scan": {"lattice_angstrom": [[9.567, 5.524, 0.0], [-9.567, 5.524, 0.0], [0.0, 0.0, 47.892]], "sites_fractional": [["Ga", 0.0035, 0.5036, 0.5823], ["Ga", 0.1644, 0.8301, 0.5863], ["Ga", 0.0084, 0.0049, 0.5863], ["Ga", 0.1685, 0.3319, 0.5852], ["Ga", 0.3374, 0.6755, 0.5876], ["Ga", 0.3353, 0.1668, 0.5844], ["Ga", 0.5046, 0.4977, 0.5859], ["Ga", 0.6623, 0.8317, 0.5867], ["Ga", 0.509, 0.0028, 0.5862], ["Ga", 0.6644, 0.3327, 0.5863], ["Ga", 0.8341, 0.673, 0.5864], ["Ga", 0.8409, 0.1751, 0.5864], ["N", 0.1722, 0.671, 0.5712], ["N", 0.3364, 0.9975, 0.5741], ["N", 0.1698, 0.1687, 0.5711], ["N", 0.3372, 0.5044, 0.575], ["N", 0.5016, 0.8355, 0.5718], ["N", 0.502, 0.3333, 0.5712], ["N", 0.6676, 0.6683, 0.5723], ["N", 0.8354, 0.0019, 0.5753], ["N", 0.6727, 0.1708, 0.5722], ["N", 0.8321, 0.5032, 0.5738], ["N", 0.0009, 0.8351, 0.5721], ["N", 0.0045, 0.3352, 0.571], ["Ga", 0.1686, 0.6683, 0.5313], ["Ga", 0.3338, 0.9991, 0.5324], ["Ga", 0.1668, 0.1668, 0.5311], ["Ga", 0.334, 0.5012, 0.5327], ["Ga", 0.4999, 0.8334, 0.5317], ["Ga", 0.5005, 0.3335, 0.5312], ["Ga", 0.6669, 0.667, 0.5318], ["Ga", 0.8335, 0.0001, 0.5328], ["Ga", 0.6675, 0.1673, 0.5318], ["Ga", 0.8321, 0.5005, 0.5321], ["Ga", 0.0001, 0.8334, 0.5317], ["Ga", 0.0004, 0.3327, 0.531], ["N", 0.0, 0.5, 0.5183], ["N", 0.1667, 0.8333, 0.5183], ["N", 0.0, 0.0, 0.5183], ["N", 0.1667, 0.3333, 0.5183], ["N", 0.3333, 0.6667, 0.5183], ["N", 0.3333, 0.1667, 0.5183], ["N", 0.5, 0.5, 0.5183], ["N", 0.6667, 0.8333, 0.5183], ["N", 0.5, 0.0, 0.5183], ["N", 0.6667, 0.3333, 0.5183], ["N", 0.8333, 0.6667, 0.5183], ["N", 0.8333, 0.1667, 0.5183], ["Ga", 0.0, 0.5, 0.4774], ["Ga", 0.1667, 0.8333, 0.4774], ["Ga", 0.0, 0.0, 0.4774], ["Ga", 0.1667, 0.3333, 0.4774], ["Ga", 0.3333, 0.6667, 0.4774], ["Ga", 0.3333, 0.1667, 0.4774], ["Ga", 0.5, 0.5, 0.4774], ["Ga", 0.6667, 0.8333, 0.4774], ["Ga", 0.5, 0.0, 0.4774], ["Ga", 0.6667, 0.3333, 0.4774], ["Ga", 0.8333, 0.6667, 0.4774], ["Ga", 0.8333, 0.1667, 0.4774], ["N", 0.1667, 0.6667, 0.464], ["N", 0.3333, 1.0, 0.464], ["N", 0.1667, 0.1667, 0.464], ["N", 0.3333, 0.5, 0.464], ["N", 0.5, 0.8333, 0.464], ["N", 0.5, 0.3333, 0.464], ["N", 0.6667, 0.6667, 0.464], ["N", 0.8333, 1.0, 0.464], ["N", 0.6667, 0.1667, 0.464], ["N", 0.8333, 0.5, 0.464], ["N", 0.0, 0.8333, 0.464], ["N", 1.0, 0.3333, 0.464], ["Ga", 0.1667, 0.6667, 0.4232], ["Ga", 0.3333, 1.0, 0.4232], ["Ga", 0.1667, 0.1667, 0.4232], ["Ga", 0.3333, 0.5, 0.4232], ["Ga", 0.5, 0.8333, 0.4232], ["Ga", 0.5, 0.3333, 0.4232], ["Ga", 0.6667, 0.6667, 0.4232], ["Ga", 0.8333, 1.0, 0.4232], ["Ga", 0.6667, 0.1667, 0.4232], ["Ga", 0.8333, 0.5, 0.4232], ["Ga", 0.0, 0.8333, 0.4232], ["Ga", 1.0, 0.3333, 0.4232], ["N", 0.0, 0.5, 0.4098], ["N", 0.1667, 0.8333, 0.4098], ["N", 0.0, 0.0, 0.4098], ["N", 0.1667, 0.3333, 0.4098], ["N", 0.3333, 0.6667, 0.4098], ["N", 0.3333, 0.1667, 0.4098], ["N", 0.5, 0.5, 0.4098], ["N", 0.6667, 0.8333, 0.4098], ["N", 0.5, 0.0, 0.4098], ["N", 0.6667, 0.3333, 0.4098], ["N", 0.8333, 0.6667, 0.4098], ["N", 0.8333, 0.1667, 0.4098], ["Ga", 0.0, 0.5, 0.3689], ["Ga", 0.1667, 0.8333, 0.3689], ["Ga", 0.0, 0.0, 0.3689], ["Ga", 0.1667, 0.3333, 0.3689], ["Ga", 0.3333, 0.6667, 0.3689], ["Ga", 0.3333, 0.1667, 0.3689], ["Ga", 0.5, 0.5, 0.3689], ["Ga", 0.6667, 0.8333, 0.3689], ["Ga", 0.5, 0.0, 0.3689], ["Ga", 0.6667, 0.3333, 0.3689], ["Ga", 0.8333, 0.6667, 0.3689], ["Ga", 0.8333, 0.1667, 0.3689], ["N", 0.1667, 0.6667, 0.3556], ["N", 0.3333, 1.0, 0.3556], ["N", 0.1667, 0.1667, 0.3556], ["N", 0.3333, 0.5, 0.3556], ["N", 0.5, 0.8333, 0.3556], ["N", 0.5, 0.3333, 0.3556], ["N", 0.6667, 0.6667, 0.3556], ["N", 0.8333, 1.0, 0.3556], ["N", 0.6667, 0.1667, 0.3556], ["N", 0.8333, 0.5, 0.3556], ["N", 0.0, 0.8333, 0.3556], ["N", 1.0, 0.3333, 0.3556], ["H", 0.3333, 1.0, 0.3343], ["H", 0.1667, 0.1667, 0.3343], ["H", 0.3333, 0.5, 0.3343], ["H", 0.5, 0.8333, 0.3343], ["H", 0.6667, 0.6667, 0.3343], ["H", 0.6667, 0.1667, 0.3343], ["H", 0.8333, 0.5, 0.3343], ["H", 0.0, 0.8333, 0.3343], ["H", 1.0, 0.3333, 0.3343], ["Ga", 0.0006, 0.5006, 0.0045], ["Ga", 0.1638, 0.8258, 0.0016], ["Ga", 0.9923, 0.9938, 0.0002], ["Ga", 0.1585, 0.3308, 0.9969], ["Ga", 0.3376, 0.6712, 0.9978], ["Ga", 0.3179, 0.1548, 0.9987], ["Ga", 0.4992, 0.5009, 0.0047], ["Ga", 0.6601, 0.8312, 0.9992], ["Ga", 0.5022, 0.9985, 0.9982], ["Ga", 0.6686, 0.3365, 0.9988], ["Ga", 0.829, 0.6631, 0.0015], ["Ga", 0.8325, 0.1707, 0.9972], ["N", 0.1705, 0.6671, 0.0152], ["N", 0.3338, 0.9979, 0.0118], ["N", 0.1594, 0.1636, 0.0133], ["N", 0.3299, 0.498, 0.0122], ["N", 0.5014, 0.8361, 0.0139], ["N", 0.4938, 0.3274, 0.0105], ["N", 0.6618, 0.6684, 0.0151], ["N", 0.8281, 0.0009, 0.0116], ["N", 0.6659, 0.1692, 0.012], ["N", 0.8295, 0.4973, 0.0144], ["N", 0.9986, 0.8302, 0.0144], ["N", 0.9955, 0.329, 0.014], ["Ga", 0.1684, 0.6676, 0.055], ["Ga", 0.3342, 0.9997, 0.0535], ["Ga", 0.1653, 0.1668, 0.0537], ["Ga", 0.3309, 0.4999, 0.0537], ["Ga", 0.5002, 0.8336, 0.0539], ["Ga", 0.4992, 0.3312, 0.0538], ["Ga", 0.6667, 0.6685, 0.0552], ["Ga", 0.8324, 0.0007, 0.0533], ["Ga", 0.6672, 0.1666, 0.0532], ["Ga", 0.8326, 0.4996, 0.0548], ["Ga", 0.0003, 0.8334, 0.0546], ["Ga", 0.9993, 0.3312, 0.0542], ["N", 0.0, 0.5, 0.0676], ["N", 0.1667, 0.8333, 0.0676], ["N", 0.0, 0.0, 0.0676], ["N", 0.1667, 0.3333, 0.0676], ["N", 0.3333, 0.6667, 0.0676], ["N", 0.3333, 0.1667, 0.0676], ["N", 0.5, 0.5, 0.0676], ["N", 0.6667, 0.8333, 0.0676], ["N", 0.5, 0.0, 0.0676], ["N", 0.6667, 0.3333, 0.0676], ["N", 0.8333, 0.6667, 0.0676], ["N", 0.8333, 0.1667, 0.0676], ["Ga", 0.0, 0.5, 0.1085], ["Ga", 0.1667, 0.8333, 0.1085], ["Ga", 0.0, 0.0, 0.1085], ["Ga", 0.1667, 0.3333, 0.1085], ["Ga", 0.3333, 0.6667, 0.1085], ["Ga", 0.3333, 0.1667, 0.1085], ["Ga", 0.5, 0.5, 0.1085], ["Ga", 0.6667, 0.8333, 0.1085], ["Ga", 0.5, 0.0, 0.1085], ["Ga", 0.6667, 0.3333, 0.1085], ["Ga", 0.8333, 0.6667, 0.1085], ["Ga", 0.8333, 0.1667, 0.1085], ["N", 0.1667, 0.6667, 0.1218], ["N", 0.3333, 1.0, 0.1218], ["N", 0.1667, 0.1667, 0.1218], ["N", 0.3333, 0.5, 0.1218], ["N", 0.5, 0.8333, 0.1218], ["N", 0.5, 0.3333, 0.1218], ["N", 0.6667, 0.6667, 0.1218], ["N", 0.8333, 1.0, 0.1218], ["N", 0.6667, 0.1667, 0.1218], ["N", 0.8333, 0.5, 0.1218], ["N", 0.0, 0.8333, 0.1218], ["N", 1.0, 0.3333, 0.1218], ["Ga", 0.1667, 0.6667, 0.1627], ["Ga", 0.3333, 1.0, 0.1627], ["Ga", 0.1667, 0.1667, 0.1627], ["Ga", 0.3333, 0.5, 0.1627], ["Ga", 0.5, 0.8333, 0.1627], ["Ga", 0.5, 0.3333, 0.1627], ["Ga", 0.6667, 0.6667, 0.1627], ["Ga", 0.8333, 1.0, 0.1627], ["Ga", 0.6667, 0.1667, 0.1627], ["Ga", 0.8333, 0.5, 0.1627], ["Ga", 0.0, 0.8333, 0.1627], ["Ga", 1.0, 0.3333, 0.1627], ["N", 0.0, 0.5, 0.1761], ["N", 0.1667, 0.8333, 0.1761], ["N", 0.0, 0.0, 0.1761], ["N", 0.1667, 0.3333, 0.1761], ["N", 0.3333, 0.6667, 0.1761], ["N", 0.3333, 0.1667, 0.1761], ["N", 0.5, 0.5, 0.1761], ["N", 0.6667, 0.8333, 0.1761], ["N", 0.5, 0.0, 0.1761], ["N", 0.6667, 0.3333, 0.1761], ["N", 0.8333, 0.6667, 0.1761], ["N", 0.8333, 0.1667, 0.1761], ["Ga", 0.0, 0.5, 0.2169], ["Ga", 0.1667, 0.8333, 0.2169], ["Ga", 0.0, 0.0, 0.2169], ["Ga", 0.1667, 0.3333, 0.2169], ["Ga", 0.3333, 0.6667, 0.2169], ["Ga", 0.3333, 0.1667, 0.2169], ["Ga", 0.5, 0.5, 0.2169], ["Ga", 0.6667, 0.8333, 0.2169], ["Ga", 0.5, 0.0, 0.2169], ["Ga", 0.6667, 0.3333, 0.2169], ["Ga", 0.8333, 0.6667, 0.2169], ["Ga", 0.8333, 0.1667, 0.2169], ["N", 0.1667, 0.6667, 0.2303], ["N", 0.3333, 1.0, 0.2303], ["N", 0.1667, 0.1667, 0.2303], ["N", 0.3333, 0.5, 0.2303], ["N", 0.5, 0.8333, 0.2303], ["N", 0.5, 0.3333, 0.2303], ["N", 0.6667, 0.6667, 0.2303], ["N", 0.8333, 1.0, 0.2303], ["N", 0.6667, 0.1667, 0.2303], ["N", 0.8333, 0.5, 0.2303], ["N", 0.0, 0.8333, 0.2303], ["N", 1.0, 0.3333, 0.2303], ["H", 0.3333, 1.0, 0.2516], ["H", 0.1667, 0.1667, 0.2516], ["H", 0.3333, 0.5, 0.2516], ["H", 0.5, 0.8333, 0.2516], ["H", 0.6667, 0.6667, 0.2516], ["H", 0.6667, 0.1667, 0.2516], ["H", 0.8333, 0.5, 0.2516], ["H", 0.0, 0.8333, 0.2516], ["H", 1.0, 0.3333, 0.2516], ["N", 0.6031, 0.7078, 0.7226], ["Al", 0.5263, 0.524, 0.7342], ["P", 0.9997, 0.5342, 0.9018], ["Al", 0.4866, 0.1744, 0.8827], ["O", 0.7789, 0.5714, 0.7819], ["O", 0.3383, 0.075, 0.9043], ["O", 0.4208, 0.3495, 0.9405], ["O", 0.0048, 0.5814, 0.7835], ["Al", 0.5458, 0.8985, 0.8813], ["Al", 0.4911, 0.3228, 0.6425], ["O", 0.6288, 0.2899, 0.6243], ["O", 0.6578, 0.4746, 0.919], ["N", 0.8719, 0.2169, 0.79], ["O", 0.0572, 0.5036, 0.7147], ["O", 0.4751, 0.0043, 0.8664], ["Al", 0.1931, 0.1877, 0.6424], ["N", 0.3326, 0.0044, 0.8173], ["O", 0.1746, 0.7262, 0.6737], ["N", 0.1349, 0.3165, 0.9582], ["O", 0.7967, 0.3658, 0.727], ["O", 0.53, 0.5314, 0.7701], ["O", 0.5444, 0.0022, 0.9603], ["O", 0.3775, 0.0377, 0.7537], ["O", 0.4314, 0.9417, 0.6708], ["P", 0.5513, 0.7172, 0.6917], ["O", 0.1395, 0.5978, 0.8319], ["Al", 0.6774, 0.1163, 0.9369], ["O", 0.7086, 0.1707, 0.6741], ["O", 0.6535, 0.817, 0.9593], ["Al", 0.0078, 0.3699, 0.946], ["O", 0.7513, 0.333, 0.8119], ["O", 0.2364, 0.1028, 0.962], ["Al", 0.633, 0.8393, 0.7517], ["O", 0.0986, 0.8741, 0.7662], ["P", 0.8706, 0.0782, 0.7812], ["O", 0.0101, 0.8652, 0.6746], ["Al", 0.4158, 0.5955, 0.7805], ["N", 0.9942, 0.6697, 0.9004], ["O", 0.2555, 0.5329, 0.8693], ["O", 0.1433, 0.8044, 0.9619], ["O", 0.9552, 0.9254, 0.9631], ["O", 0.9007, 0.6186, 0.835], ["O", 0.9326, 0.6319, 0.7278], ["O", 0.2013, 0.1911, 0.8154], ["O", 0.781, 0.0061, 0.7548], ["O", 0.1341, 0.2941, 0.6235], ["Al", 0.5007, 0.8506, 0.6449], ["P", 0.123, 0.4854, 0.852], ["N", 0.0794, 0.9245, 0.911], ["O", 0.1106, 0.7808, 0.6236], ["O", 0.7703, 0.6357, 0.9664], ["Al", 0.1738, 0.6623, 0.9501], ["O", 0.5745, 0.0101, 0.623], ["N", 0.6118, 0.0624, 0.818], ["N", 0.2438, 0.4853, 0.7941], ["O", 0.361, 0.6383, 0.7462], ["Al", 0.6957, 0.3016, 0.6951], ["P", 0.9021, 0.7595, 0.8362], ["Al", 0.8537, 0.5095, 0.8054], ["O", 0.8196, 0.9823, 0.8069], ["O", 0.3398, 0.1936, 0.6216], ["O", 0.6796, 0.3366, 0.9594], ["N", 0.5797, 0.7649, 0.7882], ["Al", 0.386, 0.2455, 0.6937], ["P", 0.7204, 0.1986, 0.7964], ["O", 0.8591, 0.2316, 0.6249], ["P", 0.945, 0.7833, 0.8963], ["Al", 0.7908, 0.7827, 0.9495], ["Al", 0.0019, 0.8416, 0.6386], ["Al", 0.316, 0.5868, 0.903], ["Al", 0.1086, 0.9334, 0.9486], ["O", 0.0836, 0.1193, 0.6734], ["O", 0.8289, 0.7199, 0.6254], ["O", 0.0206, 0.9911, 0.719], ["Al", 0.2775, 0.8896, 0.6901], ["O", 0.1871, 0.1861, 0.9085], ["N", 0.349, 0.7074, 0.96], ["N", 0.1343, 0.541, 0.9187], ["O", 0.0407, 0.5082, 0.6191], ["O", 0.5661, 0.1252, 0.7167], ["Al", 0.2324, 0.2442, 0.9428], ["O", 0.641, 0.9834, 0.9135], ["O", 0.518, 0.2118, 0.8464], ["O", 0.0593, 0.009, 0.6233], ["N", 0.5104, 0.9096, 0.7423], ["N", 0.9076, 0.8103, 0.8671], ["N", 0.2835, 0.7708, 0.7764], ["Al", 0.1588, 0.6542, 0.6405], ["Al", 0.2064, 0.5998, 0.693], ["Al", 0.6883, 0.1786, 0.6382], ["O", 0.0333, 0.8763, 0.821], ["O", 0.4695, 0.3312, 0.8878], ["O", 0.6036, 0.7771, 0.6234], ["Al", 0.5852, 0.0091, 0.6916], ["O", 0.0324, 0.5137, 0.9674], ["O", 0.5515, 0.2932, 0.6764], ["P", 0.3502, 0.7716, 0.7472], ["O", 0.2711, 0.7738, 0.7199], ["O", 0.5529, 0.4907, 0.6233], ["N", 0.6345, 0.1751, 0.7685], ["O", 0.9972, 0.461, 0.8729], ["Al", 0.5098, 0.8359, 0.9409], ["O", 0.4393, 0.3632, 0.7206], ["O", 0.386, 0.6391, 0.689], ["O", 0.187, 0.0621, 0.8647], ["O", 0.0164, 0.1019, 0.7727], ["O", 0.5985, 0.6321, 0.6726], ["O", 0.5962, 0.8457, 0.8529], ["N", 0.2542, 0.0449, 0.6937], ["P", 0.5277, 0.0688, 0.7482], ["P", 0.0923, 0.0068, 0.691], ["Al", 0.1659, 0.5984, 0.794], ["N", 0.8699, 0.4139, 0.9209], ["Al", 0.1618, 0.318, 0.8101], ["O", 0.6219, 0.2254, 0.914], ["Al", 0.0338, 0.3656, 0.638], ["O", 0.4528, 0.5343, 0.908], ["O", 0.3422, 0.3066, 0.6633], ["O", 0.4289, 0.7662, 0.906], ["Al", 0.6424, 0.8913, 0.8185], ["P", 0.7143, 0.3753, 0.9286], ["O", 0.137, 0.4909, 0.6624], ["N", 0.6122, 0.8696, 0.6781], ["P", 0.9164, 0.4999, 0.7136], ["O", 0.3357, 0.7274, 0.6255], ["Al", 0.7012, 0.6798, 0.7867], ["Al", 0.6528, 0.6609, 0.6384], ["P", 0.1979, 0.0628, 0.8956], ["Al", 0.1867, 0.0411, 0.8284], ["P", 0.4809, 0.0675, 0.8333], ["Al", 0.2675, 0.9261, 0.7811], ["O", 0.7665, 0.7331, 0.8219], ["O", 0.8378, 0.2058, 0.9573], ["O", 0.8229, 0.7587, 0.9158], ["O", 0.0746, 0.3418, 0.84], ["Al", 0.9405, 0.6875, 0.7631], ["O", 0.8524, 0.4747, 0.6834], ["Al", 0.9979, 0.9515, 0.7547], ["P", 0.4905, 0.4211, 0.9128], ["O", 0.8426, 0.7941, 0.7617]]}, "definitions": "The barrier for holes is the channel's valence edge less the insulator's, and that for electrons is the insulator's conduction edge less the channel's. By our own rule, the glass's valence edge passes over one filled level for every 20 anions, which in oxides usually puts it 0.2 to 0.7 eV under the highest, and with nitrogen can put it further. Its conduction edge passes over up to as many empty levels that are spread over fewer than ten atoms.", "run_times": ["r²SCAN and HSE06 on the channel's crystal (4 atoms): 11 s on 16 vCPUs (Intel Xeon).", "melt, quench and vibrations of the glass with PET-MAD, 6 runs (124 atoms): 2,501 to 3,878 s each on 4 vCPUs (AMD EPYC).", "r²SCAN relaxation of the glass in the DFT code, with no result: 490 s on 16 vCPUs (AMD EPYC).", "r²SCAN relaxation of the glass in the DFT code, 5 runs (124 atoms): 137 to 639 s each on 16 vCPUs (AMD EPYC, Intel Xeon).", "levels of the glass in the DFT code, once with HSE06 and twice with dielectric-dependent PBE0, 5 runs (124 atoms): 275 to 409 s each on 16 vCPUs (AMD EPYC, Intel Xeon).", "melt and quench of the insulator on the channel with PET-MAD, 10 runs (308 atoms): 1,383 to 1,779 s each on 16 vCPUs (AMD EPYC, Intel Xeon).", "r²SCAN relaxation of the stack in the DFT code, 10 runs (398 atoms): 393 to 882 s each on 16 vCPUs (AMD EPYC, Intel Xeon)."]}